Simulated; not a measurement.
{"material": "amorphous Fe₅₆B₂₇Ge₁₁C₆", "nominal_atomic_percent": {"B": 27.0, "C": 6.0, "Fe": 56.0, "Ge": 11.0}, "how_its_cells_were_made": "The learned potential PET-OMat-S 1.0 cooled 4 melts of about 100 atoms (starting temperature 2300 to 2500 K) at 64 to 69 K/ps, with its pressure corrected to DFT's, to 45% of their starting temperature, and then to 300 K in a few ps. VASP, in r²SCAN at one k-point, with collinear spin from a ferromagnetic start, then relaxed each glass's atoms and volume at 0 K. So fast a quench leaves more disorder than a real glass has, and the composition may really crystallise or unmix.", "cell": "Number 4 of 4. One cell's values scatter about the glass's.", "atoms_in_the_cell": {"B": 28, "C": 6, "Fe": 57, "Ge": 11}, "structure": {"method": "A learned potential's quench, relaxed in r²SCAN by VASP.", "cubic_cell_side_angstrom": 10.112, "positions_angstrom": {"B": [[3.78, 5.6, 3.22], [0.67, 0.91, 6.15], [4.56, 5.86, 0.26], [3.85, 4.22, 7.23], [6.13, 1.96, 9.04], [1.27, 3.62, 4.43], [9.48, 2.06, 6.14], [4.68, 2.65, 2.82], [6.84, 5.03, 8.39], [0.52, 7.05, 9.99], [4.48, 1.84, 9.76], [2.73, 6.96, 2.54], [0.38, 4.58, 7.86], [9.17, 3.15, 3.3], [0.57, 5.41, 1.86], [3.49, 1.17, 5.56], [7.36, 9.39, 8.49], [9.17, 2.27, 9.96], [4.27, 8.93, 0.94], [2.11, 4.57, 7.27], [1.26, 8.49, 9.23], [9.63, 3.66, 9.05], [9.65, 3.49, 5.05], [9.29, 5.67, 6.95], [5.34, 5.84, 8.75], [8.96, 0.06, 8.18], [3.34, 3.96, 2.98], [9.03, 7.28, 7.4]], "C": [[6.3, 1.86, 6.1], [1.66, 1.31, 8.95], [6.93, 3.98, 1.09], [4.82, 4.35, 5.99], [2.45, 4.05, 9.99], [3.98, 9.74, 8.06]], "Fe": [[1.91, 10.08, 4.71], [7.55, 3.39, 9.38], [3.34, 2.82, 1.15], [2.74, 7.42, 0.33], [0.17, 0.37, 9.96], [9.36, 1.71, 1.83], [6.2, 9.51, 1.72], [3.82, 9.19, 5.93], [6.98, 7.14, 8.11], [0.07, 1.68, 7.97], [5.45, 0.04, 9.53], [5.64, 9.01, 7.41], [3.22, 5.47, 8.81], [9.24, 8.37, 9.11], [7.79, 0.77, 9.9], [0.73, 4.98, 5.85], [1.0, 6.63, 7.98], [4.8, 7.11, 2.01], [2.9, 2.81, 8.6], [2.82, 5.24, 1.36], [4.21, 0.74, 1.72], [8.8, 5.74, 8.99], [5.54, 5.45, 4.5], [0.83, 5.07, 10.02], [2.95, 8.1, 7.98], [8.8, 3.69, 7.1], [1.06, 2.63, 0.13], [1.08, 3.42, 2.4], [2.1, 2.64, 6.13], [7.42, 1.31, 7.52], [7.79, 2.4, 5.02], [6.38, 0.1, 5.35], [6.66, 5.68, 0.26], [4.92, 7.73, 9.46], [5.17, 4.58, 1.93], [0.76, 8.68, 1.15], [0.46, 9.03, 7.1], [9.16, 6.71, 1.27], [4.69, 1.41, 7.35], [1.67, 5.58, 3.62], [9.66, 7.09, 5.42], [4.54, 6.49, 6.85], [6.03, 2.27, 1.06], [2.78, 8.95, 2.45], [6.26, 3.58, 7.01], [2.89, 10.05, 9.8], [8.96, 4.09, 1.18], [4.97, 2.58, 4.97], [3.78, 7.21, 4.41], [9.36, 5.25, 3.48], [8.08, 8.88, 6.64], [2.34, 0.53, 7.36], [7.17, 3.67, 3.02], [2.85, 2.14, 3.82], [0.25, 1.73, 4.27], [5.09, 3.81, 9.18], [3.14, 4.59, 5.13]], "Ge": [[6.53, 1.3, 3.2], [0.45, 7.64, 3.24], [1.98, 7.24, 5.84], [4.87, 9.17, 3.66], [7.81, 5.05, 5.37], [9.23, 9.7, 4.74], [1.56, 0.89, 2.12], [7.13, 6.32, 2.7], [8.68, 9.45, 1.9], [7.23, 7.99, 0.27], [6.33, 7.6, 5.53]]}}, "density": {"method": "The volume that VASP's r²SCAN gave after the learned potential's quench.", "known_error": "Against 31 measured amorphous metals it was 3% high on average, and its root-mean-square error in a change was 9%.", "g_per_cm3": 7.0}}